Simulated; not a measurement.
{"formula": "C6H15BaO13P3", "space_group": "P-1", "property": "band gap under pressure", "method": {"name": "r²SCAN+rVV10, from cells of slightly less and more volume with the shape and atoms relaxed, at 0 K", "program": "dft", "known_error": "In our tests of r²SCAN on nine mostly stiff crystals without moments, the gap's dE/d ln V was on average 1.0 eV from the measured one and its dE/dP 7 meV per GPa, though a soft crystal's error per GPa can be many times that."}, "notes": ["Its molecules, chains or layers are only weakly bound to one another, so the modulus, and any slope per GPa, is rough.", "The remaining notes are on the crystal's structure and ground state.", "The gap in r²SCAN+rVV10 is typically 20 to 30% too narrow, by our tests."], "structure": {"cell": {"a": 7.172, "b": 11.08, "c": 11.073, "alpha": 65.74, "beta": 74.04, "gamma": 73.32}, "sites": [["Ba", "2i", 0.147, 0.3574, 0.2654], ["H", "2i", 0.113, 0.8365, 0.463], ["H", "2i", 0.0923, 0.0685, 0.5227], ["H", "2i", 0.1261, 0.6642, 0.2165], ["H", "2i", 0.1543, 0.0226, 0.2162], ["H", "2i", 0.1674, 0.1928, 0.7897], ["H", "2i", 0.1855, 0.8527, 0.7334], ["H", "2i", 0.2108, 0.4513, 0.5163], ["H", "2i", 0.3078, 0.3529, 0.9181], ["H", "2i", 0.3013, 0.6228, 0.5379], ["H", "2i", 0.2506, 0.2975, 0.5422], ["H", "2i", 0.337, 0.4876, 0.662], ["H", "2i", 0.3507, 0.6284, 0.8425], ["H", "2i", 0.4461, 0.7813, 0.9723], ["H", "2i", 0.4862, 0.5028, 0.8141], ["H", "2i", 0.4853, 0.8434, 0.3911], ["C", "2i", 0.1465, 0.1216, 0.0042], ["C", "2i", 0.1962, 0.0116, 0.1188], ["C", "2i", 0.2047, 0.1074, 0.8789], ["C", "2i", 0.3019, 0.888, 0.1083], ["C", "2i", 0.3142, 0.9855, 0.8671], ["C", "2i", 0.3615, 0.8761, 0.9821], ["P", "2i", 0.0262, 0.2854, 0.012], ["P", "2i", 0.346, 0.7388, 0.2546], ["P", "2i", 0.4064, 0.9686, 0.7059], ["O", "2i", 0.0075, 0.1491, 0.4731], ["O", "2i", 0.0781, 0.6327, 0.1062], ["O", "2i", 0.0933, 0.7273, 0.8488], ["O", "2i", 0.1577, 0.6752, 0.2944], ["O", "2i", 0.2021, 0.3538, 0.9991], ["O", "2i", 0.2301, 0.3863, 0.4734], ["O", "2i", 0.2371, 0.5518, 0.609], ["O", "2i", 0.2405, 0.9335, 0.6656], ["O", "2i", 0.3462, 0.774, 0.3731], ["O", "2i", 0.4019, 0.1283, 0.2895], ["O", "2i", 0.4129, 0.1142, 0.5996], ["O", "2i", 0.4687, 0.3552, 0.785], ["O", "2i", 0.4884, 0.583, 0.8288]], "relaxed_in": "r²SCAN+rVV10", "starting_structure": "a measured one from the Crystallography Open Database"}, "values": {"gap_slope_with_pressure_meV_per_GPa": -87.3, "gap_slope_with_log_volume_eV": 2.34, "least_direct_gap_slope_with_log_volume_eV": 2.36, "hydrostatic_bulk_modulus_GPa": 26.8}, "ground_state": {"method": "r²SCAN+rVV10", "program": "dft", "energy_above_hull_meV_per_atom": 96, "band_gap_eV": 4.02, "magnetic_order": "none"}, "notes_on_the_results": {"notes": ["With 2% less and more volume (steps of 0.02 in ln V), and the shape and atoms relaxed, the pressure changes by +0.56 and −0.51 GPa, which is a bulk modulus of 26.8 GPa. Each 1% of volume changes a by 0.37%, b by 0.21% and c by 0.59%, and the angles too.", "The r²SCAN+rVV10 gap changes by −48 meV when squeezed and by +46 meV when stretched, so dE/d ln V is 2.34 eV and dE/dP is −87.3 meV per GPa.", "The least direct gap changes by −48 meV when squeezed and by +46 meV when stretched, so its dE/d ln V is 2.36 eV and its dE/dP is −88.2 meV per GPa."]}, "run_times": {"this_property": ["r²SCAN+rVV10 relaxation in a fixed cell, 11 runs (76 atoms, 60 k-points): from 56 s (6 steps) to 4.0 min (9 steps) on 16 vCPUs, summing to 27 min.", "r²SCAN+rVV10 single point with band energies, 3 runs (76 atoms): from 17 s (12 k-points, bands at 29 k-points) to 56 s (12 k-points, bands at 65 k-points) on 16 vCPUs, summing to 1.7 min.", "Together these used 7.6 vCPU-hours."]}}